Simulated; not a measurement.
{"material": "amorphous SiO₂/largely crystalline HfO₂ with an oxide layer of 50% W and 50% Zr", "family": "dipole layers between amorphous silica and largely crystalline hafnia", "design": {"dopant": "W", "codopant": "Zr", "share": 50}, "added_cations_1e14_per_cm2": {"W": 3.63, "Zr": 3.63}, "method": "Learned potentials made this structure. NEP89 quenched the two films, and PET-MAD relaxed them, and then, with every mass set to 25 u, melted the middle of the stack at 5000 K, held it at 3200 K for 4.5 ps, cooled it to 1400 K in 9 ps and then to 100 K, and relaxed it. r²SCAN at 500 eV (PAW, Γ point, dipole correction) then relaxed it for up to 12 steps, towards 0.12 eV/Å. Atoms tagged 0 stayed where the potentials put them, and those tagged 2 moved as one body. The undoped stacks' and crystalline oxides' values were calculated beforehand in the DFT code, with the same PAW files. A threshold shift is the vacuum step of a blank, which is the same stack with a layer of HfO₂, less this stack's.", "check_against_measurements": "This method missed its check: for six elements, differences between mean shifts were 0.32 V off, where 0.25 was allowed and predicting no change gives 0.44. That supports a large change's direction, and not its size. The other quantities are unchecked. No measured shift was compared for W. No measured shift was compared for Zr.", "limits": "There is no silicon channel, gate metal or fixed charge, and the layer was put at the interface by hand. The potentials have no explicit long-range electrostatics. PET-MAD's energies favour large dipoles more than r²SCAN's do, so it probably exaggerates differences between layers. The slab's free faces can set its gap. The melt's height is fixed by an assumed volume for each oxide, which the added thickness mostly repeats.", "note": "This is one small glass. Its step scatters from glass to glass by 0.6 to 1.2 V, depending on the layer, so only the mean of many is a prediction. A state's shares are as the DFT code divides it among the atoms, and another division would give other shares.", "zero_of_the_shifts": "The blank only adds HfO₂ to HfO₂, which should shift nothing, yet its vacuum step lies 0.26 ± 0.05 V from that of the stack with no layer, for an unknown cause. So the zero of these shifts is unsure by about that much, and those from the blank were mostly more negative than the measured ones. This layer's mean shift is negative from the blank and positive from the stack with no layer, so the calculation doesn't show which way it moves a threshold.", "threshold_shift_of_all_cells_V": {"mean": -0.053, "standard_error": 0.065, "cells": 128, "mean_from_the_stack_with_no_layer": 0.211}, "r2SCAN": {"vacuum_step_hafnia_less_silica_eV": -1.985, "slab_gap_eV": 2.954, "highest_filled_state_shares": {"Si": 0.01, "O": 0.93, "Hf": 0.0, "W": 0.0, "Zr": 0.05}, "lowest_empty_state_shares": {"Si": 0.0, "O": 0.36, "Hf": 0.03, "W": 0.57, "Zr": 0.04}, "threshold_shift_V": 0.719, "largest_force_left_eV_per_angstrom": 0.078, "dopants": {"W": {"effective_coordination_number": 4.0, "oxygen_bond_angstrom": 1.798, "share_of_its_oxygens_on_Si": 0.0, "share_of_its_oxygens_on_Hf": 0.41}, "Zr": {"effective_coordination_number": 4.84, "oxygen_bond_angstrom": 2.06, "share_of_its_oxygens_on_Si": 0.24, "share_of_its_oxygens_on_Hf": 0.29}}, "Si_O_Si_bridges": 46, "oxygens_on_one_Si": 4, "O_O_bonds": 0}, "structure_from_the_learned_potentials": {"cell_angstrom": [10.5, 10.5, 30.0], "elements": "Si O Si O O O O O O Si O O Si O O O Si O O O Si O O O Si O O O O O Si O Si Si Si Si Si Si O O O O O Si Si O O O Si O O Si O Si Si O O Si O Si O O O O Si O O O O O Si O O O O Hf O O O O Hf O O Hf O Hf Hf O O O O O Hf O Hf O Hf O Hf Hf Hf O Hf O Hf O Hf O Hf O O Hf O O Hf O Hf O O O O O O Hf Hf Hf Hf O O O O Hf O O O O O O O O O Hf O O O O O O W O Zr O O W O W O O O O O O Zr O Zr O Zr O O W O O", "tags": "1101011001111011100000001111101011110001110010010010100110011011100100011222211212221212111121121112121222112221121122111211122112222222111122121111111111111111111111111111", "positions_angstrom": [[8.231, 7.566, 13.736], [8.688, 1.21, 12.762], [9.562, 9.841, 6.461], [0.248, 6.865, 11.012], [8.583, 8.67, 5.853], [2.072, 4.723, 11.838], [1.452, 2.1, 11.838], [3.155, 3.699, 8.017], [9.185, 4.072, 5.757], [3.358, 5.631, 11.435], [2.633, 0.657, 9.82], [0.057, 9.277, 12.08], [7.915, 7.72, 9.611], [2.905, 9.26, 7.749], [3.877, 8.869, 10.152], [5.662, 3.297, 9.852], [2.683, 9.59, 9.316], [1.441, 1.63, 7.452], [7.373, 2.01, 5.936], [2.531, 6.176, 7.466], [7.741, 3.559, 6.388], [5.068, 5.57, 7.746], [2.299, 7.861, 5.526], [6.284, 1.317, 8.208], [2.721, 1.114, 11.408], [1.231, 3.263, 9.704], [9.208, 8.671, 9.859], [4.645, 4.707, 11.888], [6.615, 0.231, 11.468], [8.574, 0.166, 7.478], [6.556, 9.178, 11.835], [7.752, 3.458, 8.043], [3.723, 8.737, 11.772], [6.905, 2.555, 9.102], [5.166, 3.228, 11.422], [7.501, 1.574, 11.742], [7.122, 0.737, 6.951], [2.515, 6.272, 5.849], [0.587, 4.054, 7.472], [2.892, 10.136, 12.173], [6.477, 2.743, 12.252], [3.444, 5.711, 9.826], [2.121, 0.061, 5.548], [1.067, 1.28, 5.883], [9.499, 5.885, 11.352], [4.037, 5.784, 5.372], [10.129, 0.573, 5.549], [1.295, 8.908, 9.757], [3.575, 5.255, 8.301], [0.416, 9.106, 6.973], [6.924, 7.044, 14.494], [7.108, 8.424, 6.552], [8.861, 6.398, 12.788], [5.492, 5.781, 6.186], [1.964, 9.177, 6.423], [6.707, 8.188, 10.576], [5.145, 8.84, 12.534], [1.657, 3.068, 8.188], [7.347, 8.009, 8.112], [1.051, 3.6, 11.257], [8.389, 6.212, 10.15], [6.373, 9.893, 6.393], [3.243, 7.164, 12.036], [5.791, 1.103, 19.017], [0.091, 8.461, 10.699], [0.985, 2.749, 5.174], [1.237, 5.369, 5.301], [7.955, 2.057, 10.244], [6.233, 7.219, 5.92], [6.572, 4.59, 5.86], [0.334, 4.105, 5.871], [7.802, 8.889, 12.851], [9.256, 8.367, 14.766], [2.32, 8.032, 23.006], [0.557, 3.098, 24.821], [4.069, 6.918, 23.292], [5.814, 5.512, 22.806], [9.303, 3.815, 19.182], [4.014, 4.126, 20.891], [7.573, 0.292, 24.757], [5.776, 10.471, 20.684], [4.065, 3.102, 24.819], [0.563, 0.29, 24.763], [4.063, 1.667, 23.294], [7.607, 2.513, 17.409], [0.569, 6.915, 23.299], [9.304, 5.169, 20.739], [7.561, 3.101, 24.816], [7.582, 4.072, 21.014], [0.702, 9.389, 20.53], [2.916, 9.036, 18.136], [4.466, 5.399, 15.16], [9.311, 4.251, 24.394], [9.312, 1.306, 19.239], [5.836, 5.156, 20.718], [2.307, 0.255, 22.809], [9.316, 10.482, 20.642], [0.531, 8.073, 17.277], [7.626, 2.638, 19.479], [2.311, 4.25, 24.394], [2.363, 0.142, 20.721], [5.813, 2.783, 22.999], [0.394, 7.762, 19.405], [4.061, 5.542, 24.76], [0.559, 1.665, 23.292], [4.075, 8.35, 24.82], [7.558, 7.776, 19.39], [0.522, 6.656, 21.155], [5.814, 4.252, 24.388], [7.568, 8.351, 24.818], [5.819, 8.035, 22.997], [4.133, 7.725, 19.37], [0.548, 4.116, 20.98], [9.312, 5.511, 22.813], [2.249, 5.252, 20.704], [9.269, 6.577, 19.241], [9.322, 9.503, 24.39], [9.322, 8.033, 23.005], [2.232, 3.9, 19.189], [0.577, 1.362, 21.14], [7.534, 9.326, 20.758], [0.574, 8.348, 24.826], [3.964, 9.342, 20.686], [3.98, 2.782, 19.335], [0.545, 2.645, 19.371], [7.564, 1.667, 23.288], [5.822, 9.5, 24.389], [7.548, 6.618, 21.142], [4.139, 1.408, 21.124], [5.816, 0.258, 22.806], [7.56, 5.544, 24.766], [7.569, 6.918, 23.293], [4.066, 0.292, 24.762], [2.31, 2.779, 23.009], [9.317, 0.258, 22.802], [2.305, 5.507, 22.81], [0.694, 2.406, 17.386], [6.4, 2.862, 14.944], [4.067, 6.632, 21.109], [3.93, 3.683, 17.33], [0.563, 5.54, 24.771], [2.32, 9.501, 24.394], [7.509, 1.335, 21.119], [9.311, 2.785, 23.0], [4.679, 1.01, 16.624], [4.011, 2.09, 11.583], [10.07, 4.339, 11.468], [2.162, 3.455, 15.067], [7.609, 3.505, 15.95], [5.343, 8.907, 16.225], [9.124, 9.185, 16.744], [0.891, 0.927, 14.059], [2.211, 6.785, 19.223], [3.159, 4.589, 16.024], [7.065, 5.13, 16.513], [5.713, 10.314, 17.284], [9.786, 0.288, 15.805], [1.95, 5.902, 16.457], [5.851, 3.686, 19.263], [2.563, 8.536, 15.332], [7.593, 7.764, 17.245], [9.239, 9.112, 18.89], [9.882, 10.33, 13.614], [7.426, 10.485, 16.837], [0.407, 2.199, 15.521], [2.403, 1.365, 19.205], [6.005, 6.876, 16.221], [5.745, 9.091, 18.908], [5.866, 6.548, 19.192], [2.384, 7.816, 16.85], [9.274, 3.368, 15.16], [4.094, 6.951, 17.304]]}, "structure_after_r2SCAN": {"cell_angstrom": [10.5, 10.5, 30.0], "elements": "Si O Si O O O O O O Si O O Si O O O Si O O O Si O O O Si O O O O O Si O Si Si Si Si Si Si O O O O O Si Si O O O Si O O Si O Si Si O O Si O Si O O O O Si O O O O O Si O O O O Hf O O O O Hf O O Hf O Hf Hf O O O O O Hf O Hf O Hf O Hf Hf Hf O Hf O Hf O Hf O Hf O O Hf O O Hf O Hf O O O O O O Hf Hf Hf Hf O O O O Hf O O O O O O O O O Hf O O O O O O W O Zr O O W O W O O O O O O Zr O Zr O Zr O O W O O", "tags": "1101011001111011100000001111101011110001110010010010100110011011100100011222211212221212111121121112121222112221121122111211122112222222111122121111111111111111111111111111", "positions_angstrom": [[8.097, 7.278, 13.673], [8.617, 0.985, 12.742], [9.562, 9.841, 6.461], [0.212, 6.682, 10.943], [8.583, 8.67, 5.853], [2.041, 4.626, 11.851], [1.419, 2.001, 11.866], [3.155, 3.699, 8.017], [9.185, 4.072, 5.757], [3.332, 5.531, 11.445], [2.558, 0.546, 9.843], [0.019, 9.032, 12.084], [7.892, 7.598, 9.581], [2.905, 9.26, 7.749], [3.844, 8.773, 10.161], [5.676, 3.268, 9.868], [2.649, 9.495, 9.324], [1.441, 1.63, 7.452], [7.373, 2.01, 5.936], [2.531, 6.176, 7.466], [7.741, 3.559, 6.388], [5.068, 5.57, 7.746], [2.299, 7.861, 5.526], [6.284, 1.317, 8.208], [2.682, 1.013, 11.418], [1.26, 3.181, 9.714], [9.182, 8.539, 9.864], [4.615, 4.6, 11.902], [6.606, 0.056, 11.384], [8.574, 0.166, 7.478], [6.51, 9.019, 11.804], [7.752, 3.458, 8.043], [3.675, 8.632, 11.778], [6.916, 2.537, 9.103], [5.142, 3.126, 11.417], [7.458, 1.414, 11.709], [7.122, 0.737, 6.951], [2.515, 6.272, 5.849], [0.587, 4.054, 7.472], [2.869, 10.039, 12.189], [6.427, 2.568, 12.248], [3.433, 5.655, 9.841], [2.121, 0.061, 5.548], [1.067, 1.28, 5.883], [9.448, 5.714, 11.251], [4.037, 5.784, 5.372], [10.129, 0.573, 5.549], [1.278, 8.76, 9.745], [3.575, 5.255, 8.301], [0.416, 9.106, 6.973], [6.797, 6.697, 14.41], [7.108, 8.424, 6.552], [8.756, 6.19, 12.672], [5.492, 5.781, 6.186], [1.964, 9.177, 6.423], [6.685, 7.992, 10.583], [5.106, 8.722, 12.524], [1.657, 3.068, 8.188], [7.347, 8.009, 8.112], [1.036, 3.491, 11.262], [8.366, 6.066, 10.036], [6.373, 9.893, 6.393], [3.2, 7.061, 12.054], [5.642, 0.563, 18.999], [0.072, 8.283, 10.667], [0.985, 2.749, 5.174], [1.237, 5.369, 5.301], [7.938, 1.973, 10.245], [6.233, 7.219, 5.92], [6.572, 4.59, 5.86], [0.334, 4.105, 5.871], [7.711, 8.681, 12.878], [9.136, 7.985, 14.739], [2.183, 7.471, 22.994], [0.42, 2.538, 24.809], [3.932, 6.357, 23.281], [5.677, 4.951, 22.795], [9.172, 3.288, 19.182], [3.874, 3.596, 20.897], [7.436, -0.269, 24.746], [5.644, 9.924, 20.668], [3.928, 2.542, 24.807], [0.426, -0.272, 24.752], [3.926, 1.106, 23.282], [7.436, 2.05, 17.415], [0.432, 6.354, 23.287], [9.171, 4.645, 20.723], [7.424, 2.54, 24.805], [7.459, 3.536, 21.018], [0.582, 8.856, 20.494], [2.833, 8.52, 18.078], [4.405, 4.893, 15.144], [9.174, 3.69, 24.382], [9.174, 0.774, 19.227], [5.709, 4.624, 20.711], [2.17, -0.306, 22.797], [9.186, 9.945, 20.621], [0.422, 7.566, 17.257], [7.501, 2.118, 19.483], [2.174, 3.689, 24.382], [2.234, -0.4, 20.715], [5.676, 2.222, 22.987], [0.257, 7.231, 19.378], [3.924, 4.981, 24.748], [0.422, 1.104, 23.28], [3.938, 7.789, 24.809], [7.432, 7.248, 19.346], [0.385, 6.128, 21.134], [5.677, 3.691, 24.376], [7.431, 7.79, 24.807], [5.682, 7.474, 22.986], [4.026, 7.19, 19.332], [0.42, 3.59, 20.977], [9.175, 4.95, 22.801], [2.119, 4.735, 20.686], [9.142, 6.047, 19.212], [9.185, 8.942, 24.378], [9.185, 7.472, 22.994], [2.102, 3.387, 19.186], [0.439, 0.817, 21.13], [7.408, 8.782, 20.738], [0.436, 7.787, 24.814], [3.826, 8.803, 20.65], [3.842, 2.262, 19.346], [0.419, 2.122, 19.377], [7.427, 1.106, 23.276], [5.685, 8.939, 24.377], [7.422, 6.08, 21.123], [4.01, 0.862, 21.12], [5.679, -0.303, 22.795], [7.423, 4.983, 24.754], [7.432, 6.357, 23.281], [3.928, -0.269, 24.75], [2.173, 2.218, 22.997], [9.18, -0.303, 22.791], [2.168, 4.946, 22.799], [0.589, 1.905, 17.409], [6.338, 2.354, 14.907], [3.939, 6.097, 21.084], [3.847, 3.198, 17.366], [0.426, 4.979, 24.759], [2.183, 8.94, 24.382], [7.364, 0.789, 21.103], [9.174, 2.224, 22.989], [4.612, 0.524, 16.561], [3.973, 1.999, 11.535], [10.033, 4.186, 11.42], [2.128, 2.967, 15.094], [7.501, 3.027, 15.944], [5.227, 8.419, 16.224], [9.031, 8.73, 16.712], [0.758, 0.58, 13.995], [2.089, 6.281, 19.198], [3.103, 4.11, 16.047], [6.987, 4.684, 16.431], [5.612, 9.836, 17.269], [9.707, -0.15, 15.804], [1.839, 5.384, 16.453], [5.72, 3.147, 19.291], [2.444, 7.998, 15.295], [7.49, 7.275, 17.207], [9.123, 8.59, 18.878], [9.72, 10.016, 13.578], [7.33, 9.999, 16.815], [0.341, 1.761, 15.525], [2.278, 0.836, 19.211], [5.904, 6.422, 16.138], [5.631, 8.563, 18.896], [5.75, 6.009, 19.178], [2.269, 7.296, 16.822], [9.19, 2.906, 15.214], [3.987, 6.415, 17.273]]}, "run_times": ["melt and quench of 2 cells with the learned potential PET-MAD, 64 runs (172 atoms): 2,809 to 6,011 s each on 4 vCPUs (AMD EPYC, Intel Xeon).", "r²SCAN relaxation, 128 runs (172 atoms): 131 to 934 s each on 16 vCPUs (AMD EPYC, Intel Xeon).", "HSE06 single point, 4 runs (172 atoms): 763 to 1,164 s each on 16 vCPUs (Intel Xeon)."]}